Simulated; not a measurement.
{"formula": "SrHgBe2F8", "space_group": "C2/m", "property": "effective masses", "method": {"name": "r²SCAN without spin–orbit coupling or phonons, as the bare bands' conductivity masses, averaged over each edge's carriers at 300 K", "program": "The DFT code and BoltzTraP2 26.3.1", "known_error": "We have no test on bands as narrow as its holes', whose masses depend strongly on the functional, and whose real carriers often hop as small polarons, while in our tests the electrons' masses of 12 semiconductors were 8% off HSE06's."}, "notes": ["A carrier's mass is the harmonic mean over directions.", "The distance to the next band is the least at one k-point, among the states within 0.1 eV of the edge.", "Spin–orbit coupling on its heavy atoms can change the masses markedly.", "Values are capped at 50 mₑ. A heavier mass is only rough, and the interpolation's noise can make it far too light.", "Coordinates of k are in the reciprocal axes of the conventional cell.", "The remaining notes are on the crystal's structure and ground state.", "The gap of a halide in r²SCAN is typically 25 to 35% too narrow, by our tests.", "With spin–orbit coupling a gap in r²SCAN is usually too narrow, so it needn't be nearer the real one than the gap without."], "values": {"electron_mass_mₑ": 1.1, "electron_masses_by_direction_mₑ": {"normal to the bc plane": 0.96, "along b": 1.0, "along c": 1.7}, "electron_density_of_states_mass_mₑ": 1.1, "effective_density_of_conduction_states_at_300_K_per_cm3": 3e+19, "conduction_bottom_at": "Γ", "distance_to_the_next_conduction_band_eV": 3.65, "hole_mass_mₑ": 12, "hole_masses_by_direction_mₑ": {"along b": 7.7, "normal to the bc plane": 8.6, "along c": "over 50"}, "hole_density_of_states_mass_mₑ": 19, "effective_density_of_valence_states_at_300_K_per_cm3": 2e+21, "valence_top_at": "zone-boundary point k = (0.5, 0.5, −0.5)", "distance_to_the_next_valence_band_eV": 0.25}, "structure": {"cell": {"a": 7.626, "b": 5.334, "c": 7.969, "beta": 92.83}, "sites": [["Sr", "2a", 0, 0, 0], ["Hg", "2c", 0, 0, 0.5], ["Be", "4i", 0.3951, 0, 0.7441], ["F", "4i", 0.2831, 0, 0.5769], ["F", "4i", 0.3062, 0, 0.9146], ["F", "8j", -0.0084, 0.2584, 0.2566]], "relaxed_in": "r²SCAN", "starting_structure": "a calculated one from the Alexandria database"}, "ground_state": {"method": "r²SCAN", "program": "dft", "energy_above_hull_meV_per_atom": 48, "magnetic_order": "none"}, "notes_on_the_results": {"notes": ["Holes, whose edge lies at the zone-boundary point k = (0.5, 0.5, −0.5): 7.74 mₑ along b, 8.57 normal to the bc plane and 77 along c, with a harmonic mean of 11.6. Their density-of-states mass, with all bands and valleys, is 18.5 mₑ. At the edge's own wavevector, the next band lies 0.57 eV lower. Among the states within 0.1 eV of the edge, that vertical distance falls to about 0.25 eV."]}, "run_times": {"this_property": ["r²SCAN single point with band energies, 2 runs (12 atoms, 64 k-points): 12 s (bands at 1 k-point) and 40 s (bands at 95 k-points) on 4 vCPUs (Intel Xeon).", "r²SCAN single point with band energies, 4 runs (12 atoms, 64 k-points): from 11 s to 23 s (both of those: bands at 320 k-points) on 16 vCPUs (Intel Xeon), summing to 66 s.", "BoltzTraP2, band interpolation and Boltzmann transport (12 atoms, 3 bands, 475 irreducible k-points): 10 s on 4 vCPUs (AMD EPYC).", "Together these used 22 vCPU-minutes."]}}